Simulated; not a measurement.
{"formula": "BiSe2", "space_group": "C2/m", "property": "core-level shift in X-ray photoemission", "of": {"line": "Bi 4f", "reference": "bismuth, in space group 166"}, "method": {"name": "r²SCAN without spin–orbit coupling, with a core electron taken out of one atom in a supercell of 36 atoms, and the valence electrons relaxed (ΔSCF). Our own script subtracts the reference crystal's result", "program": "VASP 6.6.1, with our DFT code and pydefect 0.10.1 for a charged supercell's images", "known_error": "In our tests on 31 lines of mostly covalent crystals with a gap and no oxygen or halogen, it missed the measured shifts by 0.3 eV on average, usually too high, and by about 0.9 in diamond, AlN and ZnS, while in ionic oxides most shifts were about 1 eV too high."}, "notes": ["The hole leaves the supercell charged. The screening part includes a correction of +0.14 eV for its periodic images, with the electrons' permittivity of 10.7 to 17.3 that our DFT code gives in r²SCAN.", "Counted from the valence band's top, as the known error's measurements of such crystals are too, a shift tells as much of that top as of the atom's charge. Counted from the Fermi level, as most spectra are, the line would lie higher by up to that top's real distance from the conduction band. The top is r²SCAN's, whose error differs between kinds of state, so a small shift between two crystals with unlike tops may be the functional's.", "The sites of Bi are numbered as the structure lists them, and a value without a site is the mean over its atoms.", "A positive shift is a higher binding energy than the reference's. The initial-state part is from the level's depth in the ground state, and the screening part is positive where the hole is screened less well than in the reference. Satellites, vibrations and surfaces are left out.", "The level's depth is from the crystal's own cell, and the screening part from two runs of the supercell with the same settings, with the hole and without. There the hole's atom is a species of its own, and the others may have softer PAW files.", "The reference was calculated at its measured structure.", "The remaining notes are on the crystal's structure and ground state.", "The ground state's two gaps alone don't show whether spin–orbit coupling has inverted the bands.", "Without spin–orbit coupling, the gap in r²SCAN+rVV10 of a compound of Pb, Bi or Po can be far wider than the real one, as it is in PbTe and Bi₂Te₃.", "With spin–orbit coupling a gap in r²SCAN+rVV10 is usually too narrow, unless the bands are inverted, so it needn't be nearer the real one than the gap without."], "caution": "Some of these results are doubtful; see the notes after them.", "structure": {"cell": {"a": 16.75, "b": 4.163, "c": 12.068, "beta": 127.48}, "sites": [["Bi", "4i", 0.1102, 0, 0.3941], ["Bi", "4i", 0.1988, 0, 0.0945], ["Se", "4i", 0.1551, 0, 0.8367], ["Se", "4i", 0.2895, 0, 0.6558], ["Se", "4i", 0.4152, 0, 0.4567], ["Se", "4i", 0.4635, 0, 0.0591]], "relaxed_in": "r²SCAN+rVV10", "starting_structure": "a calculated one from the Materials Project"}, "values": {"binding_energy_from_the_valence_band_top_eV": 157.65, "binding_energy_shift_eV": 0.65, "initial_state_part_eV": 0.36, "screening_part_eV": 0.29, "binding_energy_from_the_valence_band_top_by_site_eV": {"Bi1": 157.65, "Bi2": 157.65}, "binding_energy_shift_by_site_eV": {"Bi1": 0.65, "Bi2": 0.65}, "initial_state_part_by_site_eV": {"Bi1": 0.37, "Bi2": 0.35}, "screening_part_by_site_eV": {"Bi1": 0.28, "Bi2": 0.3}, "counted_from": "the valence band's top", "reference_counted_from": "the Fermi level"}, "ground_state": {"method": "r²SCAN+rVV10", "program": "our DFT code", "energy_above_hull_meV_per_atom": 15, "magnetic_order": "none"}, "notes_on_the_results": {"notes": ["In the supercell of the reference, bismuth, the hole raises the Fermi level by 0.3 eV, so these energies may all be too low by up to that much."]}, "run_times": {"this_property": ["Our DFT code, r²SCAN DFPT permittivity and Born charges with their ground state (12 atoms, 108 k-points, 504-point k-mesh for the field's response in a reduced basis): 18 min on 16 vCPUs (Intel Xeon).", "pydefect, image-charge correction: 2 s on 4 vCPUs (AMD EPYC).", "Its runs, timed or not, include those on its reference."]}}